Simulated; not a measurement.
{"formula": "HgBr2", "space_group": "P-3m1", "property": "relaxed structure and formation energy", "method": {"name": "r²SCAN+rVV10", "program": "dft", "known_error": "On layered crystals in our tests, it missed measured formation enthalpies by 0.08 eV per atom and volumes by 1.9% on average. Its competing phases and elements may have used one too. Put on one zero, their energies agreed within 0.13 meV per atom in nine of ten, but about one magnetic run in fifty ended in another state."}, "notes": ["The values with spin–orbit coupling rest on a further run, with no atom moved. All the others leave it out.", "The hull is built from a list of measured and predicted phases of these elements, in the same method. Most of those were relaxed by a learned potential and then loosely by DFT, which in a few left the potential's cell as it was.", "The gap of a halide in r²SCAN+rVV10 is typically 25 to 35% too narrow, by our tests.", "With spin–orbit coupling a gap in r²SCAN+rVV10 is usually too narrow, so it needn't be nearer the real one than the gap without."], "values": {"formation_energy_eV_per_atom": -0.523, "energy_above_hull_meV_per_atom": 19, "cohesive_energy_eV_per_atom": 1.76, "band_gap_eV": 1.98, "gap_is_direct": false, "least_direct_gap_eV": 2.15, "density_g_per_cm3": 6.8, "volume_Å3_per_atom": 29.35, "magnetic_order": "none", "formation_energy_with_spin_orbit_eV_per_atom": -0.514, "band_gap_with_spin_orbit_eV": 1.85, "least_direct_gap_with_spin_orbit_eV": 2.04, "dimensions_of_bonding": 2, "is_polar": false, "nearest_neighbours_Å": {"Hg–Br": 2.82}, "neighbours": {"Hg": "6 Br at 2.82 Å [HgBr₆ octahedron]", "Br": "3 Hg at 2.82 Å"}, "lowest_mixture_of_other_formulas": [{"formula": "HgBr3", "space_group": "C2", "share_of_atoms": 0.667, "formation_energy_eV_per_atom": -0.366, "structure_is_from": "OQMD"}, {"formula": "HgBr", "space_group": "I4/mmm", "share_of_atoms": 0.333, "formation_energy_eV_per_atom": -0.492, "structure_is_from": "the Materials Project"}], "energy_above_that_mixture_meV_per_atom": -115}, "measured": ["Measured on HgBr2 (Cmc21): band gap 3.6 eV.", "Measured on HgBr2 (Cmc21): band gap 3.5 eV.", "Measured on HgBr2 (Cmc21): band gap 3.3 eV.", "Measured on HgBr2 (Cmc21): cohesive energy 109.1 kcal/mol, or 1.577 eV per atom (298 K).", "Measured on HgBr2 (Cmc21): cohesive energy 1.57 eV per atom (heats of formation).", "Measured on HgBr2 (rhombic, Cmc21): density 6.109 g/cm³ (298 K).", "Measured on HgBr2 (Cmc21): density 6.1 g/cm³.", "Measured on HgBr2 (orthorhombic, Cmc21): density 6.053 g/cm³ (specific gravity).", "Measured on HgBr2 (Cmc21): formation enthalpy -169 kJ/mol (at 298 K).", "Measured on HgBr2 (orthorhombic, Cmc21): formation enthalpy -0.5897 eV/atom (298.15 K).", "Measured on HgBr2 (Cmc21): formation enthalpy -169.45 kJ/mol (298 K).", "Measured on HgBr2 (Cmc21): volume 32.73 Å³/atom (diffraction)."], "structure": {"cell": {"a": 4.036, "c": 6.243}, "sites": [["Hg", "1a", 0, 0, 0], ["Br", "2d", "1/3", "2/3", 0.2551]], "relaxed_in": "r²SCAN+rVV10", "before_relaxation": {"source": "a calculated one from the Materials Project", "space_group": "P3", "cell": {"a": 7.184, "c": 6.827}, "sites": [["Hg", "1a", 0, 0, 0], ["Hg", "1b", "1/3", "2/3", 0.0208], ["Hg", "1c", "2/3", "1/3", 0.0579], ["Br", "3d", 0.0052, 0.6772, 0.2584], ["Br", "3d", 0.3448, 0.0077, 0.7942]]}}, "notes_on_the_results": {"notes": ["DFT reaches this structure both by itself and after a learned potential has taken the relaxation's first steps. No distortion of lower symmetry was looked for, except any that an order of spins or orbitals brings, so the crystal may be unstable against one.", "The crystal's relaxation began in space group P3 with 9 atoms in the primitive cell, and ended within 0.03 Å of the higher symmetry of space group P-3m1.", "Through its 6 Br, Hg shares edges with 6 Hg.", "The strongest bonds, judged by their lengths, form layers, and the shortest contact between those is Br–Br at 3.84 Å.", "The formation energy is relative to solid Hg and solid Br₂.", "The crystal lies 19 meV per atom above another structure of this formula, a measured one (COD 1536375) in space group Cmc2_1. That structure has a formation energy of −0.542 eV per atom and 31.5 Å³ per atom, and is listed with 6 atoms in its primitive cell. On its own mesh of k-points, that structure's gap is 2.6 eV in r²SCAN+rVV10.", "No moments survive from a start with parallel spins.", "The band gap is indirect, from A to Γ. The least direct gap lies at Γ."]}, "run_times": {"relaxation_and_ground_state": ["r²SCAN+rVV10 single point, 4 runs: from 5 s (3 atoms, 100 k-points) to 23 s (9 atoms, 4×4×4 k-mesh, spin-polarised) on 4 vCPUs (AMD EPYC), summing to 53 s.", "r²SCAN+rVV10 relaxation, 2 runs (9 atoms): 7 s (150 k-points, 2 steps) and 12 s (4×4×4 k-mesh, 7 steps) on 16 vCPUs (AMD EPYC).", "r²SCAN+rVV10 relaxation, 4 runs: from 7 s (3 atoms, 144 k-points, 3 steps) to 18 s (9 atoms, 3×3×3 k-mesh, 6 steps) on 4 vCPUs (AMD EPYC), summing to 49 s.", "r²SCAN+rVV10 single point with band energies, 4 runs (3 atoms, 144 k-points): from 5 s (bands at 38 k-points) to 6 s (bands at 9 k-points) on 4 vCPUs (AMD EPYC), summing to 23 s.", "r²SCAN+rVV10+SOC single point with band energies (3 atoms, 100 k-points, bands at 8 k-points): 9 s on 4 vCPUs (AMD EPYC).", "r²SCAN+rVV10+SOC single point with band energies (3 atoms, 100 k-points, with a search for the band edges over many further k-points): 6 s on 16 vCPUs (AMD EPYC).", "Together these used 16 vCPU-minutes."]}}